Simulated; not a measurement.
{"formula": "Rb2LiGaF6", "space_group": "R-3m", "property": "electronic permittivity and Born charges", "method": {"name": "HSE06 perturbation theory, with the ions held, on the structure from r²SCAN", "program": "dft", "known_error": "In our tests of HSE06 on 19 crystals without moments, the electronic permittivity was typically 2% from the measured one, and at worst 35% too low."}, "notes": ["The indices and the reflectance, at normal incidence, hold well below the gap and above the vibrations, and the polarisability is by Clausius and Mossotti's relation. A single permittivity is a mean over directions, and the single index and the reflectance follow from the mean electronic permittivity. The principal indices are listed lowest first, and the birefringence is their spread.", "Tensors have x along a and y in the plane of a and b, and a Born tensor is that of the atom at its site's listed position, with a row for each direction of the field. An element's sites are numbered in the structure's order.", "The structure's stability wasn't tested in HSE06.", "The remaining notes are on the crystal's structure and ground state.", "The gap of a halide in r²SCAN is typically 25 to 35% too narrow, by our tests."], "values": {"electronic_permittivity": 2.1, "refractive_index": 1.45, "principal_refractive_indices": [1.449, 1.45, 1.45], "birefringence": 0.001, "reflectance_below_the_gap": 0.034, "electronic_polarisability_Å3_per_formula_unit": 8.96, "electronic_permittivity_tensor": [[2.1, 0, 0], [0, 2.1, 0], [0, 0, 2.1]], "born_charges_e": [{"site": "Rb1", "mean": 1.24, "tensor": [[1.26, 0, 0], [0, 1.26, 0], [0, 0, 1.21]]}, {"site": "Rb2", "mean": 1.26, "tensor": [[1.28, 0, 0], [0, 1.28, 0], [0, 0, 1.24]]}, {"site": "Li", "mean": 1.14, "tensor": [[1.11, 0, 0], [0, 1.11, 0], [0, 0, 1.2]]}, {"site": "Ga1", "mean": 2.95, "tensor": [[2.95, 0, 0], [0, 2.95, 0], [0, 0, 2.96]]}, {"site": "Ga2", "mean": 2.89, "tensor": [[2.88, 0, 0], [0, 2.88, 0], [0, 0, 2.89]]}, {"site": "F1", "mean": -1.09, "tensor": [[-1.14, 0.11, 0.2], [0.11, -1.02, -0.12], [0.16, -0.09, -1.11]]}, {"site": "F2", "mean": -1.1, "tensor": [[-1.2, 0.15, -0.2], [0.15, -1.02, 0.12], [-0.21, 0.12, -1.08]]}]}, "structure": {"cell": {"a": 5.839, "c": 28.397}, "sites": [["Rb", "6c", 0, 0, 0.1275], ["Rb", "6c", 0, 0, 0.2833], ["Li", "6c", 0, 0, 0.4039], ["Ga", "3a", 0, 0, 0], ["Ga", "3b", 0, 0, 0.5], ["F", "18h", 0.1481, 0.8519, 0.4593], ["F", "18h", 0.1559, 0.8441, 0.0381]], "relaxed_in": "r²SCAN", "starting_structure": "a measured one from the Crystallography Open Database"}, "ground_state": {"method": "r²SCAN", "program": "dft", "energy_above_hull_meV_per_atom": 0, "magnetic_order": "none"}, "run_times": {"this_property": ["HSE06 single point (20 atoms, 16 k-points): 10 s on 16 vCPUs (AMD EPYC).", "HSE06 DFPT permittivity and Born charges with their ground state (20 atoms, 16 k-points, further k-points of its own for the field's response): 54 s on 16 vCPUs (AMD EPYC).", "Together these used 17 vCPU-minutes."]}}